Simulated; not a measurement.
{"formula": "Sr2CaUS6", "space_group": "P2_1/c", "property": "Bader charges", "method": {"name": "r²SCAN+rVV10, with Bader's analysis of the density", "program": "our DFT code", "known_error": "In our tests on over 100 crystals, our DFT code's and VASP's mean charges of an element differed by 0.01 e in the median, and by about 0.3 e at most, in perchlorates, where our DFT code's match a calculation with all the electrons."}, "notes": ["A Bader charge is not an oxidation state: in a salt it's usually smaller, and in an alloy it also counts how the atoms share the space.", "Our own script averages the atoms' charges, and gives any maximum of the density on a bond between two like atoms of a non-metal or metalloid to those atoms.", "The values leave out spin–orbit coupling.", "The remaining notes are on the crystal's structure and ground state.", "The gap in r²SCAN+rVV10 is typically 20 to 30% too narrow, by our tests.", "With spin–orbit coupling a gap in r²SCAN+rVV10 is usually too narrow, so it needn't be nearer the real one than the gap without."], "values": {"mean_charges_e": {"Sr": 1.57, "Ca": 1.51, "U": 2.21, "S": -1.14}, "mean_basin_volumes_Å3": {"Sr": 19.2, "Ca": 13.0, "U": 17.1, "S": 31.1}}, "structure": {"cell": {"a": 6.852, "b": 7.432, "c": 12.067, "beta": 123.97}, "sites": [["Sr", "4e", 0.2181, 0.0846, 0.7475], ["Ca", "2a", 0, 0, 0], ["U", "2d", 0.5, 0, 0.5], ["S", "4e", 0.1416, 0.181, 0.4439], ["S", "4e", 0.2646, 0.7061, 0.4368], ["S", "4e", 0.3786, 0.0384, 0.2605]], "relaxed_in": "r²SCAN+rVV10", "starting_structure": "a calculated one from the Alexandria database"}, "ground_state": {"method": "r²SCAN+rVV10", "program": "our DFT code", "energy_above_hull_meV_per_atom": 34, "magnetic_order": "none"}, "run_times": {"this_property": ["Our DFT code, r²SCAN+rVV10 single point with Bader charges (20 atoms, 72 k-points): 31 s on 16 vCPUs (Intel Xeon)."]}}